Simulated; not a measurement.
{"formula": "Ti8FeAg3", "space_group": "P4/mmm", "property": "relaxed structure and formation energy", "method": {"name": "r²SCAN", "program": "dft", "known_error": "On alloys and other crystals with few anions or none in our tests, it missed measured formation enthalpies by 0.05 eV per atom and volumes by 1.5% on average. Its competing phases and elements may have used any of our builds. Put on one zero, their energies agreed within 0.13 meV per atom in nine of ten, but about one magnetic run in fifty ended in another state."}, "notes": ["A learned potential took the relaxation's first steps, and DFT finished it. No distortion of lower symmetry was looked for, except any that an order of spins or orbitals brings, so the crystal may be unstable against one.", "The hull is built from a list of measured and predicted phases of these elements, in the same method. Most of those were relaxed by a learned potential and then loosely by DFT, which in a few left the potential's cell as it was.", "In our tests the cohesive energies of 22 transition metals missed by 0.4 eV per atom on average, and a compound carries its elements' errors in proportion.", "The states at the Fermi level are averaged over about 0.1 eV.", "A label such as Ti1 counts that element's sites, in the structure's order.", "The formation energy is relative to ω-Ti (lower in r²SCAN than its usual form), ferromagnetic bcc Fe and fcc Ag.", "Our list of phases has no other structure of this formula, so none was compared.", "r²SCAN puts the magnetic metals Cr, Fe and Co too low in energy beside many of their compounds, so one that has been made can seem unstable, most of all where that element is among its competing phases. In our tests, the formation energies of CoSb, Co₂P, Zr₂Co, HfCo₂, FeGe, FeSi and Cr₃Si lay about 0.1 to 0.2 eV per atom above measured ones, but those of Pt's alloys with Cr or Fe (CrPt₃, FePt, FePt₃ and Fe₃Pt) lay about as far below."], "structure": {"cell": {"a": 2.946, "c": 22.587}, "sites": [["Ti", "2g", 0, 0, 0.1481], ["Ti", "2g", 0, 0, 0.3278], ["Ti", "2h", 0.5, 0.5, 0.065], ["Ti", "2h", 0.5, 0.5, 0.41], ["Fe", "1a", 0, 0, 0], ["Ag", "1b", 0, 0, 0.5], ["Ag", "2h", 0.5, 0.5, 0.238]], "relaxed_in": "r²SCAN", "before_relaxation": {"source": "a guess, made by putting other elements into another crystal's structure, and relaxing or resizing it with learned potentials", "space_group": "P4/mmm", "cell": {"a": 2.941, "c": 22.638}, "sites": [["Ti", "2g", 0, 0, 0.148], ["Ti", "2g", 0, 0, 0.3279], ["Ti", "2h", 0.5, 0.5, 0.0651], ["Ti", "2h", 0.5, 0.5, 0.4098], ["Fe", "1a", 0, 0, 0], ["Ag", "1b", 0, 0, 0.5], ["Ag", "2h", 0.5, 0.5, 0.2382]]}}, "values": {"formation_energy_eV_per_atom": -0.059, "energy_above_hull_meV_per_atom": 11, "cohesive_energy_eV_per_atom": 4.29, "band_gap_eV": 0.0, "states_at_fermi_level_per_eV_per_atom": 0.52, "unenhanced_sommerfeld_coefficient_mJ_per_K2_per_mol_of_atoms": 1.22, "density_g_per_cm3": 6.46, "volume_Å3_per_atom": 16.33, "magnetic_order": "none", "dimensions_of_bonding": 3, "is_polar": false, "nearest_neighbours_Å": {"Ti–Fe": 2.55, "Ti–Ti": 2.79, "Ti–Ag": 2.91}, "neighbours": {"Ti1, Ti2 and Ti4": "8 Ti at 2.79 to 2.95 Å and 4 Ag at 2.91 Å", "Ti3": "4 Fe at 2.55 Å and 9 Ti (4 at 2.80, 1 at 2.94 and 4 at 2.95 Å)", "Fe": "8 Ti at 2.55 Å and 4 Fe at 2.95 Å", "Ag1 and Ag2": "8 Ti at 2.91 Å and 4 Ag at 2.95 Å [cuboctahedron]"}, "lowest_mixture_of_other_formulas": [{"formula": "Ti2Ag", "space_group": "I4/mmm", "share_of_atoms": 0.75, "formation_energy_eV_per_atom": -0.043, "structure_is_from": "the Materials Project"}, {"formula": "TiFe", "space_group": "Pm-3m", "share_of_atoms": 0.167, "formation_energy_eV_per_atom": -0.228, "structure_is_from": "the Materials Project"}, {"formula": "Ti", "share_of_atoms": 0.083}], "energy_above_that_mixture_meV_per_atom": 11}, "notes_on_the_results": {"notes": ["The relaxed crystal is itself among the listed phases, one built by analogy with a form of Ti₈NiCu₃.", "No lower state came from starting with parallel or opposed spins."]}, "run_times": {"relaxation_and_ground_state": ["The learned potential PET-OMat, first guess at the structure, which DFT may not use (12 atoms): 9 s on 4 vCPUs (AMD EPYC).", "r²SCAN single point, 9 runs (12 atoms): from 10 s (242 k-points, light settings) to 66 s (242 k-points, spin-polarised, light settings) on 4 vCPUs, summing to 4.3 min.", "r²SCAN single point, 7 runs (24 atoms, spin-polarised, light settings): from 20 s (98 k-points) to 42 s (162 k-points) on 16 vCPUs (AMD EPYC), summing to 3.5 min.", "r²SCAN relaxation, 6 runs: from 9 s (12 atoms, 196 k-points, 5 steps) to 85 s (24 atoms, 84 k-points, spin-polarised, 9 steps) on 16 vCPUs (AMD EPYC), summing to 4.3 min.", "r²SCAN single point (12 atoms, 196 k-points, spin-polarised, light settings): 2.1 min on 4 vCPUs (AMD EPYC).", "r²SCAN single point (12 atoms, 324 k-points, spin-polarised, light settings): 24 s on 16 vCPUs (AMD EPYC).", "r²SCAN single point with band energies (12 atoms, 242 k-points, bands at 126 k-points): 10 s on 16 vCPUs (AMD EPYC).", "Together these used 2.7 vCPU-hours."]}}